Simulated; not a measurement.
{"formula": "ZrTiSn", "space_group": "I4/mmm", "property": "altermagnetism and spin splitting", "method": {"name": "r²SCAN", "program": "dft", "known_error": "Its classing of a given order agreed with a second analysis for all 137 antiferromagnets in our tests, so it is as sure as the calculated order and structure."}, "notes": ["The values leave out spin–orbit coupling.", "The remaining notes are on the crystal's structure and ground state.", "r²SCAN can give a metal moments that are too large, or that the real one lacks, and can choose the wrong order."], "caution": "The crystal's structure or ground state is in some doubt; see the notes after the results.", "structure": {"cell": {"a": 4.036, "c": 15.553}, "sites": [["Zr", "4e", 0, 0, 0.1774], ["Ti", "4c", 0, 0.5, 0], ["Sn", "4e", 0, 0, 0.3679]], "relaxed_in": "r²SCAN", "starting_structure": "a calculated one from the Alexandria database"}, "values": {"is_altermagnet": false, "largest_spin_moment_within_a_sphere_μB": 0.85}, "ground_state": {"method": "r²SCAN", "program": "dft", "energy_above_hull_meV_per_atom": 6, "magnetic_order": "antiferromagnetic"}, "notes_on_the_results": {"notes": ["In the calculated order, spins are parallel out to 6.38 Å, and opposed in all of the Ti–Ti pairs at 7.78 Å and in none at 8.07 Å. The real crystal's pattern can be another.", "It isn't an altermagnet, since a translation takes one spin's atoms to the other's, which makes the two spins' bands the same at every k-point. None of the orders that were searched is one.", "The remaining notes are on the crystal's structure and ground state.", "Another structure of this formula, one from Alexandria in space group P4/nmm, lies 5 meV per atom below the crystal."]}}